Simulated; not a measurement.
{"material": "amorphous Zn₂₈Sn₂₇Ga₂₄In₂₁ oxide", "family": "amorphous oxide semiconductors", "design": {"base": "In", "second": "Ga", "second_percent": 24, "third": "Sn", "third_percent": 27, "fourth": "Zn", "fourth_percent": 28}, "nominal_atomic_percent": {"Ga": 9.62, "In": 8.42, "O": 59.92, "Sn": 10.82, "Zn": 11.22}, "method": "One cell of this glass, which learned potentials quenched from the melt and DFT then relaxed. One cell's values scatter about the glass's. Springs kept the hot anions from pairing. So fast a quench leaves more disorder than a real glass has, and the composition may really crystallise or unmix. VASP then calculated the cells in r²SCAN+rVV10 at one k-point, without spin. A cell counts as relaxed if no force is over 0.15 eV/Å. A learned potential proposes how the ions follow a strain or a field, and directions in which it slides are pinned. That can leave one cell's modulus a fifth too high. The moduli are Voigt's averages, an upper bound. Neighbours are counted within 1.32 times the cation's usual distance to its three nearest anions, and their means are over the cations. The mean bond length averages each kind of bond's median. The formation energy is from the elements' crystals and molecules, whose runs had their own cutoff and k-meshes, with no correction. The electrons' responses are plain r²SCAN's. The spectrum is of independent electrons on a finer mesh, with the empty bands raised by HSE06's shift. Tauc's line is fitted where α is 30,000 to 200,000 per cm, and no gap is given where it ends well below the cells' lowest transitions. The index is at 633 nm, from ε∞ in a finite field, with that spectrum's dispersion.", "check_against_measurements": {"summary": "Against measurements on dense films and bulk glasses of oxides and oxynitrides, this method's mean error, and its root-mean-square error in a change, were: density 1% low and 5% (45 cases); Young's modulus 18% low and 21% (29 cases); index 1% high and 3% (34 cases); dielectric constant κ 3% low and 37% (76 cases); Tauc gap 13% low and 23% (31 cases, and 1 with no value). Over amorphous materials of all sorts, they were 1% high and 2% for 50 bond lengths, and 1% high and 13% for 53 coordination numbers. No formation energy or thermal conductivity was compared.", "properties": {"density": {"bar": "met", "least_change_taken_as_resolved": "12%"}, "Young's modulus": {"bar": "missed, with an error in a change of 21% (23% among films), against a bar of 11% and 64% for predicting no change", "least_change_taken_as_resolved": "26%"}, "refractive index": {"bar": "missed, with an error in a change of 4.1% among films, against a bar of 3.5% and 19% for predicting no change", "least_change_taken_as_resolved": "7%"}, "dielectric constant κ": {"bar": "missed, with an error in a change of 37% (45% among films), against a bar of 15% and 90% for predicting no change", "least_change_taken_as_resolved": "57%"}, "mean bond length": {"bar": "missed, with an error in a change of 2.7% among films, against a bar of 2% and 22% for predicting no change", "least_change_taken_as_resolved": "4%"}, "mean coordination number": {"bar": "missed, with an error in a change of 13% (15% among films), against a bar of 10% and 69% for predicting no change", "least_change_taken_as_resolved": "17%"}}}, "atoms_in_the_cell": {"Ga": 10, "In": 8, "O": 60, "Sn": 11, "Zn": 11}, "density_g_per_cm3": 6.138, "youngs_modulus_gpa": 110.671, "mean_coordination": 5.15, "mean_bond_length_angstrom": 2.034, "formation_energy_ev_per_atom": -1.781, "bulk_modulus_gpa": 107.08, "shear_modulus_gpa": 41.676, "failures": [], "structure_from_the_learned_potential": {"cubic_cell_side_angstrom": 10.778, "positions_angstrom": {"Ga": [[8.119, 5.258, 5.962], [7.803, 7.788, 4.259], [2.014, 9.019, 9.742], [4.26, 10.702, 4.269], [1.844, 7.214, 6.692], [1.142, 6.85, 1.132], [6.632, 0.493, 1.956], [4.021, 4.537, 8.413], [4.154, 6.554, 10.672], [4.423, 7.541, 4.478]], "In": [[4.653, 0.469, 10.078], [0.478, 4.128, 6.181], [1.949, 3.803, 10.376], [6.702, 8.422, 1.041], [9.779, 9.108, 6.674], [3.617, 9.601, 7.236], [5.868, 5.633, 2.624], [1.109, 1.2, 5.114]], "O": [[5.832, 0.871, 8.412], [9.888, 7.814, 8.241], [7.35, 9.764, 2.76], [9.472, 8.608, 3.578], [7.255, 5.908, 7.465], [4.44, 2.22, 0.484], [8.441, 9.648, 0.233], [5.533, 5.171, 0.467], [3.472, 7.788, 6.007], [5.209, 1.124, 3.11], [10.459, 0.343, 2.366], [2.673, 0.741, 3.8], [1.686, 2.347, 1.121], [0.498, 9.552, 10.576], [0.113, 4.247, 9.473], [2.634, 7.78, 0.209], [2.166, 8.247, 8.148], [0.127, 2.82, 4.049], [5.161, 6.666, 9.073], [10.019, 3.478, 1.502], [2.286, 3.075, 5.918], [7.111, 4.608, 4.574], [6.16, 7.326, 5.039], [9.203, 3.83, 6.4], [9.949, 0.343, 5.579], [7.312, 1.634, 6.155], [4.185, 9.055, 3.503], [8.384, 2.382, 8.831], [3.087, 2.914, 8.807], [7.512, 6.922, 2.508], [10.271, 1.297, 10.302], [4.172, 5.807, 3.852], [10.336, 5.866, 2.542], [5.783, 3.842, 8.96], [4.181, 5.251, 6.743], [0.321, 2.166, 7.177], [8.566, 10.624, 7.918], [2.952, 3.487, 3.214], [5.062, 2.875, 5.537], [5.613, 10.205, 0.752], [5.001, 10.668, 5.88], [4.877, 7.399, 1.426], [1.219, 5.407, 4.532], [3.039, 10.47, 9.173], [1.423, 7.886, 2.627], [7.884, 1.472, 3.379], [1.116, 5.702, 7.352], [1.86, 5.138, 1.29], [7.873, 9.317, 5.652], [2.789, 10.741, 1.205], [9.059, 6.661, 5.194], [0.643, 8.193, 5.647], [10.497, 6.808, 10.759], [5.595, 8.9, 7.769], [2.182, 0.17, 6.567], [6.095, 3.542, 2.451], [7.321, 1.626, 0.564], [7.783, 7.08, 10.521], [3.055, 5.399, 9.713], [7.954, 4.42, 10.703]], "Sn": [[6.678, 10.369, 7.001], [3.629, 4.241, 5.051], [6.858, 5.691, 9.414], [0.841, 0.487, 0.764], [0.901, 4.218, 2.786], [6.173, 3.278, 0.408], [3.375, 1.783, 2.194], [9.516, 3.154, 10.335], [6.604, 2.712, 4.289], [0.069, 7.156, 4.021], [9.167, 1.79, 7.055]], "Zn": [[0.042, 6.178, 8.881], [8.561, 10.576, 4.274], [5.97, 2.553, 7.444], [5.567, 7.035, 7.041], [9.595, 2.084, 2.734], [8.93, 6.066, 1.177], [3.177, 8.83, 1.886], [9.472, 8.401, 9.978], [9.325, 9.595, 1.941], [8.395, 0.485, 9.861], [2.253, 1.734, 7.635]]}}, "structure_relaxed_by_dft": {"cubic_cell_side_angstrom": 10.757, "positions_angstrom": {"Ga": [[8.102, 5.252, 5.927], [7.808, 7.798, 4.227], [1.978, 9.001, 9.718], [4.226, 10.694, 4.286], [1.881, 7.167, 6.672], [1.137, 6.839, 1.134], [6.616, 0.481, 1.959], [4.012, 4.542, 8.401], [4.141, 6.539, 10.667], [4.424, 7.53, 4.429]], "In": [[4.608, 0.485, 10.055], [0.469, 4.101, 6.179], [1.951, 3.776, 10.354], [6.683, 8.405, 1.033], [9.783, 9.1, 6.656], [3.612, 9.581, 7.228], [5.892, 5.614, 2.644], [1.098, 1.187, 5.091]], "O": [[5.819, 0.873, 8.409], [9.898, 7.814, 8.22], [7.327, 9.716, 2.77], [9.484, 8.605, 3.572], [7.231, 5.899, 7.429], [4.423, 2.237, 0.486], [8.41, 9.635, 0.242], [5.523, 5.173, 0.473], [3.512, 7.771, 5.994], [5.197, 1.132, 3.121], [10.442, 0.355, 2.385], [2.641, 0.732, 3.768], [1.668, 2.347, 1.14], [0.47, 9.514, 10.597], [0.12, 4.242, 9.453], [2.624, 7.765, 0.208], [2.181, 8.206, 8.137], [0.119, 2.83, 4.052], [5.13, 6.627, 9.041], [9.989, 3.491, 1.508], [2.276, 3.049, 5.916], [7.109, 4.584, 4.529], [6.167, 7.292, 4.983], [9.173, 3.806, 6.375], [9.936, 0.342, 5.575], [7.288, 1.614, 6.136], [4.189, 9.061, 3.485], [8.36, 2.397, 8.823], [3.108, 2.886, 8.795], [7.531, 6.899, 2.475], [10.252, 1.292, 10.291], [4.164, 5.786, 3.828], [10.341, 5.861, 2.551], [5.777, 3.829, 8.948], [4.155, 5.254, 6.723], [0.316, 2.148, 7.202], [8.553, 10.606, 7.921], [2.94, 3.477, 3.208], [5.041, 2.89, 5.528], [5.591, 10.188, 0.736], [4.998, 10.65, 5.888], [4.868, 7.395, 1.446], [1.265, 5.394, 4.539], [2.987, 10.476, 9.141], [1.439, 7.885, 2.632], [7.863, 1.462, 3.363], [1.133, 5.663, 7.343], [1.867, 5.123, 1.287], [7.866, 9.293, 5.654], [2.797, 10.732, 1.179], [9.067, 6.651, 5.174], [0.677, 8.179, 5.645], [10.456, 6.791, 10.743], [5.592, 8.874, 7.775], [2.186, 0.154, 6.523], [6.076, 3.521, 2.434], [7.305, 1.625, 0.564], [7.748, 7.094, 10.461], [3.026, 5.388, 9.7], [7.948, 4.431, 10.69]], "Sn": [[6.673, 10.346, 7.004], [3.586, 4.248, 5.039], [6.847, 5.684, 9.377], [0.839, 0.483, 0.775], [0.904, 4.211, 2.781], [6.16, 3.279, 0.395], [3.373, 1.788, 2.189], [9.503, 3.151, 10.319], [6.569, 2.69, 4.271], [0.098, 7.152, 4.023], [9.138, 1.784, 7.056]], "Zn": [[0.067, 6.176, 8.868], [8.542, 10.566, 4.275], [5.915, 2.545, 7.41], [5.519, 7.015, 7.004], [9.564, 2.098, 2.741], [8.911, 6.028, 1.171], [3.177, 8.827, 1.874], [9.41, 8.376, 9.949], [9.323, 9.575, 1.93], [8.351, 0.493, 9.852], [2.253, 1.707, 7.625]]}}, "run_times": ["melt and quench on the learned potential PET-MAD-S 1.6 (with VASP's single points, to correct its pressure), 6 runs (97 to 102 atoms): 2,321 to 4,570 s each on 16 vCPUs (AMD EPYC, Intel Xeon).", "r²SCAN+rVV10 relaxation in VASP, 6 runs (97 to 102 atoms): 497 to 4,682 s each on 16 vCPUs (AMD EPYC, Intel Xeon).", "r²SCAN response to a field in VASP, 4 runs (100 to 102 atoms): 1,632 to 3,881 s each on 16 vCPUs (AMD EPYC, Intel Xeon).", "r²SCAN+rVV10 force constants in VASP, 4 runs (100 to 102 atoms): 1,446 to 2,553 s each on 16 vCPUs (AMD EPYC, Intel Xeon).", "r²SCAN+rVV10 elastic constants in VASP, 6 runs (97 to 102 atoms): 2,661 to 3,636 s each on 16 vCPUs (AMD EPYC, Intel Xeon).", "HSE06 levels in VASP, 4 runs (100 to 102 atoms): 230 to 463 s each on 16 vCPUs (AMD EPYC, Intel Xeon).", "r²SCAN optical spectrum in VASP, 4 runs (100 to 102 atoms): 841 to 3,189 s each on 16 vCPUs (AMD EPYC, Intel Xeon)."]}